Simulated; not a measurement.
{"formula": "Ca3AsP2", "space_group": "P-62m", "property": "orbital make-up of the electronic states", "method": {"name": "r²SCAN+rVV10, with Löwdin's projections of the states", "program": "our DFT code", "known_error": "In our tests on 61 crystals, our DFT code and VASP agreed within 0.05 eV on a centre and 1 point on a share nine times in ten, but another choice of orbitals often changes a share by 10 to 60% of itself, and typically moves a centre by 0.1 eV, or by 0.3 for an early metal's d and 0.7 for a metal's p."}, "notes": ["Our DFT code projects the states on free atoms' orbitals, made orthogonal by Löwdin's method, and our own script averages over energy, so counts and shares are approximate.", "A shell's centre is the mean energy of the middle 80% of its filled states, over all its element's atoms, and its marks are the means around their 10% and 90% points. Its count includes its share of the bonds, so a formally empty shell has one too.", "Energies are from the valence-band top, and states are counted down to −17 eV. A shell may have gaps between its marks, so its centre is a mean and needn't be a level. Weight in a distant band can pull a mark far out, and the centre too.", "The shares of the highest filled and the lowest empty state are means over any states that are degenerate with them. Those within 0.3 eV can differ, since a flatter band nearby can outweigh that state.", "The rest of the states lies in shells that aren't named, such as most elements' outer s, or in no orbital, as between the atoms. Most metals' empty p shells aren't projected on, so their neighbours' counts and shares take in part of that weight.", "The empty d shell of Ca is projected on for the shares, and not for the counts.", "The d shell of Ca is wide enough to take in part of the neighbours' states, so its weight in the filled states can be too high."], "caution": "The crystal's structure or ground state is in some doubt; see the notes after the results.", "structure": {"cell": {"a": 7.698, "c": 5.757}, "sites": [["Ca", "3f", 0.3181, 0, 0], ["Ca", "3g", 0.641, 0, 0.5], ["As", "2e", 0, 0, 0.2858], ["P", "4h", "1/3", "2/3", 0.2012]], "relaxed_in": "r²SCAN+rVV10", "starting_structure": "a calculated one from the Open Quantum Materials Database"}, "values": {"filled_shells": {"As 4s": {"electrons_per_atom": 1.7, "centre_eV": -10.52, "lower_mark_eV": -12.1, "upper_mark_eV": -7.6}, "As 4p": {"electrons_per_atom": 4.5, "centre_eV": -2.39, "lower_mark_eV": -4.6, "upper_mark_eV": -0.9}, "P 3p": {"electrons_per_atom": 4.5, "centre_eV": -2.56, "lower_mark_eV": -4.8, "upper_mark_eV": -1.0}}, "shares_within_0.3_eV_of_the_valence_band_top_percent": {"P 3p": 46, "As 4p": 31, "Ca 3d": 22, "the rest": 1}, "shares_within_0.3_eV_of_the_conduction_band_bottom_percent": {"Ca 3d": 36, "As 4p": 24, "P 3p": 22, "As 4s": 5, "the rest": 13}, "shares_of_the_highest_filled_state_percent": {"P 3p": 49, "As 4p": 32, "Ca 3d": 18, "the rest": 1}, "shares_of_the_lowest_empty_state_percent": {"P 3p": 40, "Ca 3d": 33, "As 4s": 1, "the rest": 26}}, "ground_state": {"method": "r²SCAN+rVV10", "program": "our DFT code", "energy_above_hull_meV_per_atom": 10, "magnetic_order": "none"}, "notes_on_the_results": {"notes": ["The remaining notes are on the crystal's structure and ground state.", "At its size, the gap in r²SCAN+rVV10 is typically 20 to 40% too narrow, by our tests, and can be under half the real one."]}, "run_times": {"this_property": ["Our DFT code, r²SCAN+rVV10 single point with density of states, 2 runs (12 atoms, 5×5×5 k-mesh, 810-point k-mesh for the density of states): 19 to 26 s each on 16 vCPUs (AMD EPYC).", "Of these, the runs added for the analysis of the shells (methods run: r²SCAN+rVV10) used 5.1 vCPU-minutes.", "Of these, the runs added for the analysis of the band edges (methods run: r²SCAN+rVV10) used 6.9 vCPU-minutes.", "A calculation may also rest on runs that weren't added for it."]}}